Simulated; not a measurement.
{"formula": "Ag2V2O7", "space_group": "C2/m", "property": "infrared spectrum", "method": {"name": "r²SCAN, from the harmonic vibrations at Γ and the Born charges, with those charges from Berry phases, and with the electronic permittivity in HSE06", "program": "dft", "known_error": "In our tests of r²SCAN on 200 measured infrared and Raman lines of 41 crystals, half of the frequencies were within 1.6% and nine in ten within 7%, soft ones worst, but no intensity was compared with a measurement; none of those tests was on a magnet."}, "notes": ["In our tests HSE06's electronic permittivity was 5% below the measured one in MnO, and 7 to 25% below PBEsol+U's in four oxides.", "By symmetry, the optical modes are 8Ag + 7Bg, seen in Raman spectra alone; and 6Au + 9Bu, seen in infrared spectra alone.", "Only a few kinds of bond are examined in naming a mode's motion, so it may also stretch others.", "The lines are at their harmonic, transverse frequencies. Stability away from Γ wasn't calculated. Intensities are areas, averaged over directions and for a mole of the formula as it's written. A relative one has the largest as 100, and is null where symmetry forbids the line. Brackets give the direction of the field that is absorbed. Only the main shares of the kinetic energy are given.", "The remaining notes are on the crystal's structure and ground state.", "r²SCAN can choose the wrong magnetic order, or give one to a crystal that really has none."], "caution": "The crystal's structure or ground state is in some doubt; see the notes after the results.", "values": {"infrared_active_lines": 15, "strongest_line_cm-1": 785, "its_intensity_km_per_mol": 7385, "total_intensity_km_per_mol": 17810, "highest_polar_longitudinal_frequency_cm-1": 989, "lines": [{"frequency_cm-1": 40, "symmetry": "Au (∥ b)", "relative_intensity": 0, "raman_active": false, "kinetic_energy": "O 83%", "motion": "bends V₂O₇ groups"}, {"frequency_cm-1": 47, "symmetry": "Bg", "relative_intensity": null, "raman_active": true, "kinetic_energy": "Ag 97%"}, {"frequency_cm-1": 56, "symmetry": "Bu (⊥ b)", "relative_intensity": 0, "raman_active": false, "kinetic_energy": "O 41%, Ag 37%, V 22%"}, {"frequency_cm-1": 89, "symmetry": "Bg", "relative_intensity": null, "raman_active": true, "kinetic_energy": "Ag 77%, O 16%"}, {"frequency_cm-1": 116, "symmetry": "Bu (⊥ b)", "relative_intensity": 0, "raman_active": false, "kinetic_energy": "O 75%, Ag 18%", "motion": "bends V₂O₇ groups"}, {"frequency_cm-1": 129, "symmetry": "Bg", "relative_intensity": null, "raman_active": true, "kinetic_energy": "O 78%, V 22%", "motion": "turns V₂O₇ groups"}, {"frequency_cm-1": 130, "symmetry": "Au (∥ b)", "relative_intensity": 0, "raman_active": false, "kinetic_energy": "O 82%", "motion": "bends V₂O₇ groups"}, {"frequency_cm-1": 133, "symmetry": "Ag", "relative_intensity": null, "raman_active": true, "kinetic_energy": "Ag 55%, O 27%, V 18%"}, {"frequency_cm-1": 216, "symmetry": "Ag", "relative_intensity": null, "raman_active": true, "kinetic_energy": "O 79%", "motion": "bends V₂O₇ groups"}, {"frequency_cm-1": 219, "symmetry": "Bg", "relative_intensity": null, "raman_active": true, "kinetic_energy": "O 71%, V 26%", "motion": "bends V₂O₇ groups"}, {"frequency_cm-1": 232, "symmetry": "Ag", "relative_intensity": null, "raman_active": true, "kinetic_energy": "O 71%, V 24%", "motion": "bends V₂O₇ groups"}, {"frequency_cm-1": 237, "symmetry": "Bu (⊥ b)", "relative_intensity": 2, "raman_active": false, "kinetic_energy": "O 43%, Ag 32%, V 25%"}, {"frequency_cm-1": 284, "symmetry": "Bu (⊥ b)", "relative_intensity": 0, "raman_active": false, "kinetic_energy": "O 95%", "motion": "bends V₂O₇ groups"}, {"frequency_cm-1": 290, "symmetry": "Au (∥ b)", "relative_intensity": 2, "raman_active": false, "kinetic_energy": "O 63%, V 26%", "motion": "bends V₂O₇ groups"}, {"frequency_cm-1": 303, "symmetry": "Ag", "relative_intensity": null, "raman_active": true, "kinetic_energy": "O 72%, Ag 19%"}, {"frequency_cm-1": 313, "symmetry": "Bu (⊥ b)", "relative_intensity": 0, "raman_active": false, "kinetic_energy": "O 77%, V 21%", "motion": "bends V₂O₇ groups"}, {"frequency_cm-1": 341, "symmetry": "Bg", "relative_intensity": null, "raman_active": true, "kinetic_energy": "O 69%, Ag 21%", "motion": "stretches Ag–O"}, {"frequency_cm-1": 350, "symmetry": "Au (∥ b)", "relative_intensity": 5, "raman_active": false, "kinetic_energy": "O 87%", "motion": "bends V₂O₇ groups"}, {"frequency_cm-1": 354, "symmetry": "Ag", "relative_intensity": null, "raman_active": true, "kinetic_energy": "O 69%, V 24%", "motion": "bends V₂O₇ groups"}, {"frequency_cm-1": 366, "symmetry": "Bu (⊥ b)", "relative_intensity": 4, "raman_active": false, "kinetic_energy": "O 73%, V 17%", "motion": "bends V₂O₇ groups"}, {"frequency_cm-1": 401, "symmetry": "Bg", "relative_intensity": null, "raman_active": true, "kinetic_energy": "O 97%", "motion": "bends V₂O₇ groups"}, {"frequency_cm-1": 409, "symmetry": "Au (∥ b)", "relative_intensity": 0, "raman_active": false, "kinetic_energy": "O 94%", "motion": "bends V₂O₇ groups"}, {"frequency_cm-1": 484, "symmetry": "Ag", "relative_intensity": null, "raman_active": true, "kinetic_energy": "V 74%, O 26%", "motion": "stretches V–O symmetrically"}, {"frequency_cm-1": 685, "symmetry": "Bu (⊥ b)", "relative_intensity": 58, "raman_active": false, "kinetic_energy": "O 73%, V 27%", "motion": "stretches V–O"}, {"frequency_cm-1": 729, "symmetry": "Ag", "relative_intensity": null, "raman_active": true, "kinetic_energy": "O 69%, V 31%", "motion": "stretches V–O antisymmetrically"}, {"frequency_cm-1": 758, "symmetry": "Bu (⊥ b)", "relative_intensity": 57, "raman_active": false, "kinetic_energy": "O 73%, V 27%", "motion": "stretches V–O antisymmetrically"}, {"frequency_cm-1": 785, "symmetry": "Au (∥ b)", "relative_intensity": 100, "raman_active": false, "kinetic_energy": "O 65%, V 35%", "motion": "stretches V–O antisymmetrically"}, {"frequency_cm-1": 848, "symmetry": "Bg", "relative_intensity": null, "raman_active": true, "kinetic_energy": "O 66%, V 34%", "motion": "stretches V–O antisymmetrically"}, {"frequency_cm-1": 888, "symmetry": "Ag", "relative_intensity": null, "raman_active": true, "kinetic_energy": "O 88%", "motion": "stretches V–O symmetrically"}, {"frequency_cm-1": 926, "symmetry": "Bu (⊥ b)", "relative_intensity": 10, "raman_active": false, "kinetic_energy": "O 98%", "motion": "stretches V–O"}]}, "structure": {"cell": {"a": 7.785, "b": 8.852, "c": 4.986, "beta": 109.81}, "sites": [["Ag", "4g", 0, 0.3094, 0], ["V", "4i", 0.2008, 0, 0.4148], ["O", "2c", 0, 0, 0.5], ["O", "4i", 0.3827, 0, 0.7373], ["O", "8j", 0.2046, 0.1556, 0.2255]], "relaxed_in": "r²SCAN", "starting_structure": "a calculated one from the Alexandria database"}, "ground_state": {"method": "r²SCAN", "program": "dft", "energy_above_hull_meV_per_atom": 59, "magnetic_order": "antiferromagnetic"}, "notes_on_the_results": {"notes": ["The Born charges, as means over directions and each element's atoms, are 2.43 for Ag, 5.70 for V and −2.32 for O. A line's dipole needn't follow from the mean Born charges, since their principal values run from 1.34 to 3.00 for Ag and from −6.01 to −0.51 for O.", "The remaining notes are on the crystal's structure and ground state.", "Another structure of this formula, one built by analogy with a form of Cu₂V₂O₇, in space group C2/c, lies 6 meV per atom below the crystal.", "Without a U, the gap in r²SCAN of a compound with moments on an open d shell can be several times too narrow."]}, "run_times": {"this_property": ["r²SCAN finite-difference Γ-point phonons with their ground state (11 atoms, 288 k-points, spin-polarised): 7.7 min on 16 vCPUs (AMD EPYC).", "r²SCAN single point with Berry-phase polarisation, 20 runs (11 atoms, 392 k-points, spin-polarised): 28 to 87 s each on 16 vCPUs, summing to 17 min.", "HSE06 single point (11 atoms, 60 k-points, spin-polarised): 37 s on 16 vCPUs (Intel Xeon).", "HSE06 DFPT permittivity and Born charges with their ground state (11 atoms, 60 k-points, further k-points of its own for the field's response, spin-polarised): 6.4 min on 32 vCPUs (Intel Xeon).", "Together these used 10 vCPU-hours."]}}